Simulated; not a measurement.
{"series": "A molecule breaks one of a surface atom's bonds (the proton's relay: none; the surface: Ge(111), with one H on each top Ge atom; the site: 1; the bond: to *Ge (a back bond); the atom's end groups: Br; the atom's bonds to the solid: 3)", "what_changes": "the etchant", "about": "These values are gathered from the members' own records, and the series may have further members that aren't given here. A pair of members is compared in the methods that have both. The methods disagree on it if two put it in opposite orders, each by more than any stated margin, and it's otherwise too close to tell if one is within that margin. Signs are counted likewise. A percentage is null where the mean size is within the margin. Agreement between methods doesn't show that they're right.", "quantities": [{"quantity": "the barrier from the lowest earlier minimum on the surface to the saddle, in eV", "methods_and_checks": [{"for": ["Br₂", "HF", "H₂O"], "about": "Plane-wave PAW DFT on slabs in the DFT code, with no zero-point terms. A learned potential proposed the structures, r²SCAN+rVV10 converged them, and any other method is a single point on those. Where 17 saddles from the same search were set against experiments, mostly for small molecules on silicon and metals, r²SCAN+rVV10's energy from the gas was off by 0.38 eV on average (70% of their mean size), and too low in 16. Against seven measured activation energies of eliminations from silanes, halodisilanes and germanes in the gas, r²SCAN+rVV10 with zero-point terms was off by 0.18 eV on average (8%), and missed our mark on the changes between like reactions (0.28 eV off, or about 100% of their mean size). On those molecules ωB97M-V (7%) and CCSD(T) (5%) met our marks. The highest step of one atom's removal didn't predict the measured activation energies of eight whole etches of Si and SiO₂, and missed our mark. Three of those, all by halogens or their atoms, had a stage for which no path to a stable product was found, and the other five were off by 0.8 eV on average (about 80%). RPBE has no dispersion term, so can put a state that dispersion binds, as it does a large adsorbed molecule, far too high. The methods' agreement is therefore also counted without it."}, {"for": ["HCl"], "about": "Plane-wave PAW DFT on slabs in the DFT code, with no zero-point terms. A learned potential proposed the structures, r²SCAN+rVV10 converged them, and any other method is a single point on those. Where 17 saddles from the same search were set against experiments, mostly for small molecules on silicon and metals, r²SCAN+rVV10's energy from the gas was off by 0.38 eV on average (70% of their mean size), and too low in 16. Against seven measured activation energies of eliminations from silanes, halodisilanes and germanes in the gas, r²SCAN+rVV10 with zero-point terms was off by 0.18 eV on average (8%), and missed our mark on the changes between like reactions (0.28 eV off, or about 100% of their mean size). On those molecules ωB97M-V (7%) and CCSD(T) (5%) met our marks. The highest step of one atom's removal didn't predict the measured activation energies of eight whole etches of Si and SiO₂, and missed our mark. Three of those, all by halogens or their atoms, had a stage for which no path to a stable product was found, and the other five were off by 0.8 eV on average (about 80%). RPBE has no dispersion term, so can put a state that dispersion binds, as it does a large adsorbed molecule, far too high. The methods' agreement is therefore also counted without it. A value “on a cluster” is a hybrid's on the slab, corrected to the named method on a cluster that is cut from it, and so isn't independent of that hybrid's."}], "members": [{"member": "Br₂", "note": "No path was found. In its product one of the etchant's halogens bridges two atoms."}, {"member": "HCl", "r²SCAN+rVV10": 2.06, "HSE06-D3(BJ)": 2.2, "rev-vdW-DF2": 1.94, "RPBE": 2.33, "ωB97M-V on a cluster": 2.31}, {"member": "HF", "r²SCAN+rVV10": 2.23, "HSE06-D3(BJ)": 2.47, "rev-vdW-DF2": 2.17, "RPBE": 2.41, "ωB97M-V": 2.48}, {"member": "H₂O", "r²SCAN+rVV10": 2.25, "HSE06-D3(BJ)": 2.46, "rev-vdW-DF2": 2.22, "RPBE": 2.55, "ωB97M-V": 2.46}], "agreement": {"margin": 0.03, "all methods but RPBE and ωB97M-V on a cluster": {"on_each_member's_sign": {"agree": 3, "disagree": 0}, "on_each_pair's_order": {"agree": 2, "disagree": 0, "too_close_to_tell": 1}}, "all methods": {"on_each_member's_sign": {"agree": 3, "disagree": 0}, "on_each_pair's_order": {"agree": 2, "disagree": 0, "too_close_to_tell": 1}}, "HSE06-D3(BJ) against r²SCAN+rVV10": {"on_each_member's_sign": {"agree": 3, "disagree": 0}, "on_each_pair's_order": {"agree": 2, "disagree": 0, "too_close_to_tell": 1}, "mean_difference": 0.197, "mean_absolute_difference_as_percent_of_the_mean_size": 9.0, "mean_absolute_difference_in_changes_between_members_as_percent_of_their_mean_size": 52.6}, "rev-vdW-DF2 against r²SCAN+rVV10": {"on_each_member's_sign": {"agree": 3, "disagree": 0}, "on_each_pair's_order": {"agree": 2, "disagree": 0, "too_close_to_tell": 1}, "mean_difference": -0.07, "mean_absolute_difference_as_percent_of_the_mean_size": 3.2, "mean_absolute_difference_in_changes_between_members_as_percent_of_their_mean_size": 47.4}, "ωB97M-V against r²SCAN+rVV10": {"on_each_member's_sign": {"agree": 2, "disagree": 0}, "on_each_pair's_order": {"agree": 0, "disagree": 0, "too_close_to_tell": 1}, "mean_difference": 0.23, "mean_absolute_difference_as_percent_of_the_mean_size": 10.3, "mean_absolute_difference_in_changes_between_members_as_percent_of_their_mean_size": null}, "RPBE against r²SCAN+rVV10": {"on_each_member's_sign": {"agree": 3, "disagree": 0}, "on_each_pair's_order": {"agree": 2, "disagree": 0, "too_close_to_tell": 1}, "mean_difference": 0.25, "mean_absolute_difference_as_percent_of_the_mean_size": 11.5, "mean_absolute_difference_in_changes_between_members_as_percent_of_their_mean_size": 63.2}}}, {"quantity": "the largest rise on the whole way from the reactants to the products, any desorption included, in eV", "methods_and_checks": [{"for": ["Br₂", "HF", "H₂O"], "about": "Plane-wave PAW DFT on slabs in the DFT code, with no zero-point terms. A learned potential proposed the structures, r²SCAN+rVV10 converged them, and any other method is a single point on those. Where 17 saddles from the same search were set against experiments, mostly for small molecules on silicon and metals, r²SCAN+rVV10's energy from the gas was off by 0.38 eV on average (70% of their mean size), and too low in 16. Against seven measured activation energies of eliminations from silanes, halodisilanes and germanes in the gas, r²SCAN+rVV10 with zero-point terms was off by 0.18 eV on average (8%), and missed our mark on the changes between like reactions (0.28 eV off, or about 100% of their mean size). On those molecules ωB97M-V (7%) and CCSD(T) (5%) met our marks. The highest step of one atom's removal didn't predict the measured activation energies of eight whole etches of Si and SiO₂, and missed our mark. Three of those, all by halogens or their atoms, had a stage for which no path to a stable product was found, and the other five were off by 0.8 eV on average (about 80%). RPBE has no dispersion term, so can put a state that dispersion binds, as it does a large adsorbed molecule, far too high. The methods' agreement is therefore also counted without it."}, {"for": ["HCl"], "about": "Plane-wave PAW DFT on slabs in the DFT code, with no zero-point terms. A learned potential proposed the structures, r²SCAN+rVV10 converged them, and any other method is a single point on those. Where 17 saddles from the same search were set against experiments, mostly for small molecules on silicon and metals, r²SCAN+rVV10's energy from the gas was off by 0.38 eV on average (70% of their mean size), and too low in 16. Against seven measured activation energies of eliminations from silanes, halodisilanes and germanes in the gas, r²SCAN+rVV10 with zero-point terms was off by 0.18 eV on average (8%), and missed our mark on the changes between like reactions (0.28 eV off, or about 100% of their mean size). On those molecules ωB97M-V (7%) and CCSD(T) (5%) met our marks. The highest step of one atom's removal didn't predict the measured activation energies of eight whole etches of Si and SiO₂, and missed our mark. Three of those, all by halogens or their atoms, had a stage for which no path to a stable product was found, and the other five were off by 0.8 eV on average (about 80%). RPBE has no dispersion term, so can put a state that dispersion binds, as it does a large adsorbed molecule, far too high. The methods' agreement is therefore also counted without it. A value “on a cluster” is a hybrid's on the slab, corrected to the named method on a cluster that is cut from it, and so isn't independent of that hybrid's."}], "members": [{"member": "Br₂", "note": "No path was found. In its product one of the etchant's halogens bridges two atoms."}, {"member": "HCl", "r²SCAN+rVV10": 2.06, "HSE06-D3(BJ)": 2.2, "rev-vdW-DF2": 1.94, "RPBE": 2.33, "ωB97M-V on a cluster": 2.31}, {"member": "HF", "r²SCAN+rVV10": 2.23, "HSE06-D3(BJ)": 2.47, "rev-vdW-DF2": 2.17, "RPBE": 2.41, "ωB97M-V": 2.48}, {"member": "H₂O", "r²SCAN+rVV10": 2.25, "HSE06-D3(BJ)": 2.46, "rev-vdW-DF2": 2.22, "RPBE": 2.55, "ωB97M-V": 2.46}], "agreement": {"margin": 0.03, "all methods but RPBE and ωB97M-V on a cluster": {"on_each_member's_sign": {"agree": 3, "disagree": 0}, "on_each_pair's_order": {"agree": 2, "disagree": 0, "too_close_to_tell": 1}}, "all methods": {"on_each_member's_sign": {"agree": 3, "disagree": 0}, "on_each_pair's_order": {"agree": 2, "disagree": 0, "too_close_to_tell": 1}}, "HSE06-D3(BJ) against r²SCAN+rVV10": {"on_each_member's_sign": {"agree": 3, "disagree": 0}, "on_each_pair's_order": {"agree": 2, "disagree": 0, "too_close_to_tell": 1}, "mean_difference": 0.197, "mean_absolute_difference_as_percent_of_the_mean_size": 9.0, "mean_absolute_difference_in_changes_between_members_as_percent_of_their_mean_size": 52.6}, "rev-vdW-DF2 against r²SCAN+rVV10": {"on_each_member's_sign": {"agree": 3, "disagree": 0}, "on_each_pair's_order": {"agree": 2, "disagree": 0, "too_close_to_tell": 1}, "mean_difference": -0.07, "mean_absolute_difference_as_percent_of_the_mean_size": 3.2, "mean_absolute_difference_in_changes_between_members_as_percent_of_their_mean_size": 47.4}, "ωB97M-V against r²SCAN+rVV10": {"on_each_member's_sign": {"agree": 2, "disagree": 0}, "on_each_pair's_order": {"agree": 0, "disagree": 0, "too_close_to_tell": 1}, "mean_difference": 0.23, "mean_absolute_difference_as_percent_of_the_mean_size": 10.3, "mean_absolute_difference_in_changes_between_members_as_percent_of_their_mean_size": null}, "RPBE against r²SCAN+rVV10": {"on_each_member's_sign": {"agree": 3, "disagree": 0}, "on_each_pair's_order": {"agree": 2, "disagree": 0, "too_close_to_tell": 1}, "mean_difference": 0.25, "mean_absolute_difference_as_percent_of_the_mean_size": 11.5, "mean_absolute_difference_in_changes_between_members_as_percent_of_their_mean_size": 63.2}}}, {"quantity": "the saddle's energy from the gas, in eV", "methods_and_checks": [{"for": ["Br₂", "HF", "H₂O"], "about": "Plane-wave PAW DFT on slabs in the DFT code, with no zero-point terms. A learned potential proposed the structures, r²SCAN+rVV10 converged them, and any other method is a single point on those. Where 17 saddles from the same search were set against experiments, mostly for small molecules on silicon and metals, r²SCAN+rVV10's energy from the gas was off by 0.38 eV on average (70% of their mean size), and too low in 16. Against seven measured activation energies of eliminations from silanes, halodisilanes and germanes in the gas, r²SCAN+rVV10 with zero-point terms was off by 0.18 eV on average (8%), and missed our mark on the changes between like reactions (0.28 eV off, or about 100% of their mean size). On those molecules ωB97M-V (7%) and CCSD(T) (5%) met our marks. The highest step of one atom's removal didn't predict the measured activation energies of eight whole etches of Si and SiO₂, and missed our mark. Three of those, all by halogens or their atoms, had a stage for which no path to a stable product was found, and the other five were off by 0.8 eV on average (about 80%). RPBE has no dispersion term, so can put a state that dispersion binds, as it does a large adsorbed molecule, far too high. The methods' agreement is therefore also counted without it."}, {"for": ["HCl"], "about": "Plane-wave PAW DFT on slabs in the DFT code, with no zero-point terms. A learned potential proposed the structures, r²SCAN+rVV10 converged them, and any other method is a single point on those. Where 17 saddles from the same search were set against experiments, mostly for small molecules on silicon and metals, r²SCAN+rVV10's energy from the gas was off by 0.38 eV on average (70% of their mean size), and too low in 16. Against seven measured activation energies of eliminations from silanes, halodisilanes and germanes in the gas, r²SCAN+rVV10 with zero-point terms was off by 0.18 eV on average (8%), and missed our mark on the changes between like reactions (0.28 eV off, or about 100% of their mean size). On those molecules ωB97M-V (7%) and CCSD(T) (5%) met our marks. The highest step of one atom's removal didn't predict the measured activation energies of eight whole etches of Si and SiO₂, and missed our mark. Three of those, all by halogens or their atoms, had a stage for which no path to a stable product was found, and the other five were off by 0.8 eV on average (about 80%). RPBE has no dispersion term, so can put a state that dispersion binds, as it does a large adsorbed molecule, far too high. The methods' agreement is therefore also counted without it. A value “on a cluster” is a hybrid's on the slab, corrected to the named method on a cluster that is cut from it, and so isn't independent of that hybrid's."}], "members": [{"member": "Br₂", "note": "No path was found. In its product one of the etchant's halogens bridges two atoms."}, {"member": "HCl", "r²SCAN+rVV10": 1.84, "HSE06-D3(BJ)": 1.94, "rev-vdW-DF2": 1.72, "RPBE": 2.31, "ωB97M-V on a cluster": 2.09}, {"member": "HF", "r²SCAN+rVV10": 1.94, "HSE06-D3(BJ)": 2.2, "rev-vdW-DF2": 1.9, "RPBE": 2.31, "ωB97M-V": 2.23}, {"member": "H₂O", "r²SCAN+rVV10": 2.04, "HSE06-D3(BJ)": 2.24, "rev-vdW-DF2": 2.03, "RPBE": 2.53, "ωB97M-V": 2.26}], "agreement": {"margin": 0.03, "all methods but RPBE and ωB97M-V on a cluster": {"on_each_member's_sign": {"agree": 3, "disagree": 0}, "on_each_pair's_order": {"agree": 2, "disagree": 0, "too_close_to_tell": 1}}, "all methods": {"on_each_member's_sign": {"agree": 3, "disagree": 0}, "on_each_pair's_order": {"agree": 1, "disagree": 0, "too_close_to_tell": 2}}, "HSE06-D3(BJ) against r²SCAN+rVV10": {"on_each_member's_sign": {"agree": 3, "disagree": 0}, "on_each_pair's_order": {"agree": 3, "disagree": 0}, "mean_difference": 0.187, "mean_absolute_difference_as_percent_of_the_mean_size": 9.6, "mean_absolute_difference_in_changes_between_members_as_percent_of_their_mean_size": 80.0}, "rev-vdW-DF2 against r²SCAN+rVV10": {"on_each_member's_sign": {"agree": 3, "disagree": 0}, "on_each_pair's_order": {"agree": 3, "disagree": 0}, "mean_difference": -0.0567, "mean_absolute_difference_as_percent_of_the_mean_size": 2.9, "mean_absolute_difference_in_changes_between_members_as_percent_of_their_mean_size": 55.0}, "ωB97M-V against r²SCAN+rVV10": {"on_each_member's_sign": {"agree": 2, "disagree": 0}, "on_each_pair's_order": {"agree": 0, "disagree": 0, "too_close_to_tell": 1}, "mean_difference": 0.255, "mean_absolute_difference_as_percent_of_the_mean_size": 12.8, "mean_absolute_difference_in_changes_between_members_as_percent_of_their_mean_size": 70.0}, "RPBE against r²SCAN+rVV10": {"on_each_member's_sign": {"agree": 3, "disagree": 0}, "on_each_pair's_order": {"agree": 2, "disagree": 0, "too_close_to_tell": 1}, "mean_difference": 0.443, "mean_absolute_difference_as_percent_of_the_mean_size": 22.9, "mean_absolute_difference_in_changes_between_members_as_percent_of_their_mean_size": 60.0}}}, {"quantity": "the reaction energy, in eV", "methods_and_checks": [{"for": ["Br₂", "HF", "H₂O"], "about": "Plane-wave PAW DFT on slabs in the DFT code, with no zero-point terms. A learned potential proposed the structures, r²SCAN+rVV10 converged them, and any other method is a single point on those. Where 17 saddles from the same search were set against experiments, mostly for small molecules on silicon and metals, r²SCAN+rVV10's energy from the gas was off by 0.38 eV on average (70% of their mean size), and too low in 16. Against seven measured activation energies of eliminations from silanes, halodisilanes and germanes in the gas, r²SCAN+rVV10 with zero-point terms was off by 0.18 eV on average (8%), and missed our mark on the changes between like reactions (0.28 eV off, or about 100% of their mean size). On those molecules ωB97M-V (7%) and CCSD(T) (5%) met our marks. The highest step of one atom's removal didn't predict the measured activation energies of eight whole etches of Si and SiO₂, and missed our mark. Three of those, all by halogens or their atoms, had a stage for which no path to a stable product was found, and the other five were off by 0.8 eV on average (about 80%). RPBE has no dispersion term, so can put a state that dispersion binds, as it does a large adsorbed molecule, far too high. The methods' agreement is therefore also counted without it."}, {"for": ["HCl"], "about": "Plane-wave PAW DFT on slabs in the DFT code, with no zero-point terms. A learned potential proposed the structures, r²SCAN+rVV10 converged them, and any other method is a single point on those. Where 17 saddles from the same search were set against experiments, mostly for small molecules on silicon and metals, r²SCAN+rVV10's energy from the gas was off by 0.38 eV on average (70% of their mean size), and too low in 16. Against seven measured activation energies of eliminations from silanes, halodisilanes and germanes in the gas, r²SCAN+rVV10 with zero-point terms was off by 0.18 eV on average (8%), and missed our mark on the changes between like reactions (0.28 eV off, or about 100% of their mean size). On those molecules ωB97M-V (7%) and CCSD(T) (5%) met our marks. The highest step of one atom's removal didn't predict the measured activation energies of eight whole etches of Si and SiO₂, and missed our mark. Three of those, all by halogens or their atoms, had a stage for which no path to a stable product was found, and the other five were off by 0.8 eV on average (about 80%). RPBE has no dispersion term, so can put a state that dispersion binds, as it does a large adsorbed molecule, far too high. The methods' agreement is therefore also counted without it. A value “on a cluster” is a hybrid's on the slab, corrected to the named method on a cluster that is cut from it, and so isn't independent of that hybrid's."}], "members": [{"member": "Br₂", "note": "Other bonds changed too, so its value isn't this step's. In its product one of the etchant's halogens bridges two atoms."}, {"member": "HCl", "r²SCAN+rVV10": 0.56, "HSE06-D3(BJ)": 0.61, "rev-vdW-DF2": 0.57, "RPBE": 1.11, "ωB97M-V on a cluster": 0.57}, {"member": "HF", "note": "It's to the lowest product found. The path's own is +0.58 eV in r²SCAN+rVV10. ", "r²SCAN+rVV10": 0.47, "HSE06-D3(BJ)": 0.71, "rev-vdW-DF2": 0.58, "RPBE": 1.0, "ωB97M-V": 0.52}, {"member": "H₂O", "r²SCAN+rVV10": 0.84, "HSE06-D3(BJ)": 1.02, "rev-vdW-DF2": 0.9, "RPBE": 1.37, "ωB97M-V": 0.9}], "agreement": {"margin": 0.03, "all methods but RPBE and ωB97M-V on a cluster": {"on_each_member's_sign": {"agree": 3, "disagree": 0}, "on_each_pair's_order": {"agree": 2, "disagree": 1}}, "all methods": {"on_each_member's_sign": {"agree": 3, "disagree": 0}, "on_each_pair's_order": {"agree": 2, "disagree": 1}}, "HSE06-D3(BJ) against r²SCAN+rVV10": {"on_each_member's_sign": {"agree": 3, "disagree": 0}, "on_each_pair's_order": {"agree": 2, "disagree": 1}, "mean_difference": 0.157, "mean_absolute_difference_as_percent_of_the_mean_size": 25.1, "mean_absolute_difference_in_changes_between_members_as_percent_of_their_mean_size": 51.4}, "rev-vdW-DF2 against r²SCAN+rVV10": {"on_each_member's_sign": {"agree": 3, "disagree": 0}, "on_each_pair's_order": {"agree": 2, "disagree": 0, "too_close_to_tell": 1}, "mean_difference": 0.06, "mean_absolute_difference_as_percent_of_the_mean_size": 9.6, "mean_absolute_difference_in_changes_between_members_as_percent_of_their_mean_size": 27.0}, "ωB97M-V against r²SCAN+rVV10": {"on_each_member's_sign": {"agree": 2, "disagree": 0}, "on_each_pair's_order": {"agree": 1, "disagree": 0}, "mean_difference": 0.055, "mean_absolute_difference_as_percent_of_the_mean_size": 8.4, "mean_absolute_difference_in_changes_between_members_as_percent_of_their_mean_size": 2.7}, "RPBE against r²SCAN+rVV10": {"on_each_member's_sign": {"agree": 3, "disagree": 0}, "on_each_pair's_order": {"agree": 3, "disagree": 0}, "mean_difference": 0.537, "mean_absolute_difference_as_percent_of_the_mean_size": 86.1, "mean_absolute_difference_in_changes_between_members_as_percent_of_their_mean_size": 5.4}}}, {"quantity": "the adsorption energy, in eV", "methods_and_checks": [{"for": ["HCl"], "about": "Plane-wave PAW DFT on slabs in the DFT code, with no zero-point terms. A learned potential proposed the structures, r²SCAN+rVV10 converged them, and any other method is a single point on those. Where 17 saddles from the same search were set against experiments, mostly for small molecules on silicon and metals, r²SCAN+rVV10's energy from the gas was off by 0.38 eV on average (70% of their mean size), and too low in 16. Against seven measured activation energies of eliminations from silanes, halodisilanes and germanes in the gas, r²SCAN+rVV10 with zero-point terms was off by 0.18 eV on average (8%), and missed our mark on the changes between like reactions (0.28 eV off, or about 100% of their mean size). On those molecules ωB97M-V (7%) and CCSD(T) (5%) met our marks. The highest step of one atom's removal didn't predict the measured activation energies of eight whole etches of Si and SiO₂, and missed our mark. Three of those, all by halogens or their atoms, had a stage for which no path to a stable product was found, and the other five were off by 0.8 eV on average (about 80%). RPBE has no dispersion term, so can put a state that dispersion binds, as it does a large adsorbed molecule, far too high. The methods' agreement is therefore also counted without it. A value “on a cluster” is a hybrid's on the slab, corrected to the named method on a cluster that is cut from it, and so isn't independent of that hybrid's."}, {"for": ["HF", "H₂O"], "about": "Plane-wave PAW DFT on slabs in the DFT code, with no zero-point terms. A learned potential proposed the structures, r²SCAN+rVV10 converged them, and any other method is a single point on those. Where 17 saddles from the same search were set against experiments, mostly for small molecules on silicon and metals, r²SCAN+rVV10's energy from the gas was off by 0.38 eV on average (70% of their mean size), and too low in 16. Against seven measured activation energies of eliminations from silanes, halodisilanes and germanes in the gas, r²SCAN+rVV10 with zero-point terms was off by 0.18 eV on average (8%), and missed our mark on the changes between like reactions (0.28 eV off, or about 100% of their mean size). On those molecules ωB97M-V (7%) and CCSD(T) (5%) met our marks. The highest step of one atom's removal didn't predict the measured activation energies of eight whole etches of Si and SiO₂, and missed our mark. Three of those, all by halogens or their atoms, had a stage for which no path to a stable product was found, and the other five were off by 0.8 eV on average (about 80%). RPBE has no dispersion term, so can put a state that dispersion binds, as it does a large adsorbed molecule, far too high. The methods' agreement is therefore also counted without it."}], "members": [{"member": "HCl", "r²SCAN+rVV10": -0.22, "HSE06-D3(BJ)": -0.26, "rev-vdW-DF2": -0.22, "RPBE": -0.02, "ωB97M-V on a cluster": -0.22}, {"member": "HF", "r²SCAN+rVV10": -0.29, "HSE06-D3(BJ)": -0.27, "rev-vdW-DF2": -0.26, "RPBE": -0.1, "ωB97M-V": -0.25}, {"member": "H₂O", "r²SCAN+rVV10": -0.21, "HSE06-D3(BJ)": -0.21, "rev-vdW-DF2": -0.2, "RPBE": -0.02, "ωB97M-V": -0.2}], "agreement": {"margin": 0.03, "all methods but RPBE and ωB97M-V on a cluster": {"on_each_member's_sign": {"agree": 3, "disagree": 0}, "on_each_pair's_order": {"agree": 1, "disagree": 0, "too_close_to_tell": 2}}, "all methods": {"on_each_member's_sign": {"agree": 1, "disagree": 0, "too_close_to_tell": 2}, "on_each_pair's_order": {"agree": 1, "disagree": 0, "too_close_to_tell": 2}}, "HSE06-D3(BJ) against r²SCAN+rVV10": {"on_each_member's_sign": {"agree": 3, "disagree": 0}, "on_each_pair's_order": {"agree": 1, "disagree": 0, "too_close_to_tell": 2}, "mean_difference": -0.00667, "mean_absolute_difference_as_percent_of_the_mean_size": 8.3, "mean_absolute_difference_in_changes_between_members_as_percent_of_their_mean_size": 75.0}, "rev-vdW-DF2 against r²SCAN+rVV10": {"on_each_member's_sign": {"agree": 3, "disagree": 0}, "on_each_pair's_order": {"agree": 2, "disagree": 0, "too_close_to_tell": 1}, "mean_difference": 0.0133, "mean_absolute_difference_as_percent_of_the_mean_size": 5.6, "mean_absolute_difference_in_changes_between_members_as_percent_of_their_mean_size": 37.5}, "ωB97M-V against r²SCAN+rVV10": {"on_each_member's_sign": {"agree": 2, "disagree": 0}, "on_each_pair's_order": {"agree": 1, "disagree": 0}, "mean_difference": 0.025, "mean_absolute_difference_as_percent_of_the_mean_size": 10.0, "mean_absolute_difference_in_changes_between_members_as_percent_of_their_mean_size": 37.5}, "RPBE against r²SCAN+rVV10": {"on_each_member's_sign": {"agree": 1, "disagree": 0, "too_close_to_tell": 2}, "on_each_pair's_order": {"agree": 2, "disagree": 0, "too_close_to_tell": 1}, "mean_difference": 0.193, "mean_absolute_difference_as_percent_of_the_mean_size": 80.6, "mean_absolute_difference_in_changes_between_members_as_percent_of_their_mean_size": 12.5}}}]}